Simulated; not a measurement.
{"formula": "BaCa4", "space_group": "Immm", "property": "magnetic ground state among collinear orders", "method": {"name": "r²SCAN", "program": "dft", "known_error": "On metals with no moment on V to Ni or in an f shell in our tests, it told rightly whether a magnet has a net moment or is an antiferromagnet in 4 of 7, gave moments to 7 of 18 that have no magnetic order, and made weak magnets' moments several times too large. Its competing phases and elements may have used any of our builds. Put on one zero, their energies agreed within 0.13 meV per atom in nine of ten, but about one magnetic run in fifty ended in another state."}, "notes": ["The moments are spins alone, and a site's is that within a sphere whose radius is about 0.4 of its atom's shortest bond.", "A label such as Ca1 counts that element's sites, in the structure's order.", "The polarisation is averaged over about 0.1 eV."], "caution": "Some of these results are doubtful; see the notes after them.", "values": {"magnetic_order": "ferromagnetic", "kind_of_order_is_decided_in_this_method": true, "net_moment_μB_per_formula_unit": 0.26, "magnetisation_T": 0.013, "site_moments_μB": {"Ca1": 0.03}, "spin_polarisation_at_fermi_level_percent": 40, "list_of_orders": [{"order": "parallel spins (0.2 μB on Ba)", "energy_meV_per_magnetic_atom": 0}, {"order": "spins opposed in all of the Ba–Ba pairs at 6.57 Å and half at 9.99 Å (0.2 μB on Ba)", "energy_meV_per_magnetic_atom": 19.5}, {"order": "spins opposed in half of the Ba–Ba pairs at 6.57 Å and 1/4 at 9.99 Å (0.2 μB on Ba)", "energy_meV_per_magnetic_atom": 20}, {"order": "spins opposed in none of the Ba–Ba pairs at 6.57 Å and all at 9.99 Å (0.2 μB on Ba)", "energy_meV_per_magnetic_atom": 20}]}, "structure": {"cell": {"a": 3.974, "b": 6.532, "c": 18.529}, "sites": [["Ba", "2a", 0, 0, 0], ["Ca", "4i", 0, 0, 0.3974], ["Ca", "4j", 0.5, 0, 0.2137]], "relaxed_in": "r²SCAN", "starting_structure": "a calculated one from the Alexandria database"}, "ground_state": {"method": "r²SCAN", "program": "dft", "energy_above_hull_meV_per_atom": 23}, "notes_on_the_results": {"notes": ["By their coarse meshes of k-points, the list's energies can be several meV off.", "DFT often gives a metal weak moments that the real one lacks, so this one's may not be real.", "This is the lowest state found from seven collinear starts. The list's distances and energies, per Ca, are from rougher runs with fewer k-points, on the structure relaxed from parallel spins. With the two compared states relaxed and with the full k-points, the best other state lies 18.9 meV per Ca higher. The list leaves out the state without moments, which lies at +33."]}}